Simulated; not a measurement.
{"formula": "Ti10AlSb5", "space_group": "I422", "property": "electric field gradients and quadrupole couplings", "method": {"name": "r²SCAN", "program": "dft", "known_error": "In our tests on 74 crystals, none a known magnet or with a U, 83 quadrupole couplings lay typically 10% from the measured ones, but small ones can be far off, and in four salts with nearly degenerate d orbitals Fe's Mössbauer splittings were mostly 1.6 to 3 times too large."}, "notes": ["The gradients are for atoms at rest. Vzz is the tensor's principal value of largest size. A coupling is the size of eQVzz/h, for the isotope's tabulated quadrupole moment Q (Stone, IAEA, INDC(NDS)-0833, 2021). A site's number counts its element's sites in the structure's order.", "Spin–orbit coupling is left out, which can move the gradients at and beside Sb. In our tests it moved some heavy elements' by next to nothing, and Bi's in Bi₂Se₃ by over half.", "The gradients are those of the magnetic state, whose order, uneven filling of the orbitals or slight distortion can give a site a gradient or an asymmetry that the structure's symmetry forbids. Where it makes a site's atoms differ, the largest is given. An NQR line leaves out the hyperfine field of that order, which would split it."], "caution": "Some of these results are doubtful; see the notes after them.", "structure": {"cell": {"a": 10.484, "c": 5.283}, "sites": [["Ti", "4c", 0, 0.5, 0], ["Ti", "16k", 0.0762, 0.2226, 0.2403], ["Al", "2a", 0, 0, 0], ["Sb", "2b", 0, 0, 0.5], ["Sb", "8j", 0.1634, 0.6634, 0.25]], "relaxed_in": "r²SCAN", "starting_structure": "a guess, made by putting other elements into another crystal's structure, and relaxing or resizing it with learned potentials"}, "values": {"sites": {"Ti1": {"Vzz_1e21_V_per_m2": -3.04, "asymmetry": 0.26, "isotope": "49Ti", "quadrupole_coupling_size_MHz": 18.1, "highest_NQR_line_MHz": 3.86}, "Ti2": {"Vzz_1e21_V_per_m2": -1.73, "asymmetry": 0.11, "isotope": "49Ti", "quadrupole_coupling_size_MHz": 10.3, "highest_NQR_line_MHz": 2.21}, "Al": {"Vzz_1e21_V_per_m2": 2.8, "asymmetry": 0.0, "isotope": "27Al", "quadrupole_coupling_size_MHz": 9.92, "highest_NQR_line_MHz": 2.98}, "Sb1": {"Vzz_1e21_V_per_m2": 5.74, "asymmetry": 0.0, "Vzz_axis": "along c (towards a neighbouring Al)", "isotope": "121Sb", "quadrupole_coupling_size_MHz": 75.3, "highest_NQR_line_MHz": 22.6}, "Sb2": {"Vzz_1e21_V_per_m2": 13.0, "asymmetry": 0.67, "Vzz_axis": "at 62° to its shortest bond (to Ti)", "isotope": "121Sb", "quadrupole_coupling_size_MHz": 171, "highest_NQR_line_MHz": 47.9}}}, "ground_state": {"method": "r²SCAN", "program": "dft", "energy_above_hull_meV_per_atom": 0, "magnetic_order": "ferromagnetic", "kind_of_order_is_decided_in_this_method": false}, "notes_on_the_results": {"notes": ["By Löwdin's projections, Sb1's p orbital along the axis of Vzz holds 1.13 electrons, and the two across it 1.33 each on average; Sb2's p orbital along the axis of Vzz holds 1.25 electrons, and the two across it 1.31 each on average. These counts move charge from anions to cations, so they compare only between sites with like neighbours, and to about 0.03 electron. In our tests an imbalance of under 0.2 electron followed the gradient poorly.", "At Ti1, Ti2 and Al, a coarser mesh of k-points may change the gradient by up to a quarter, or by 0.04 × 10²¹ V/m² where it is small.", "The remaining notes are on the crystal's structure and ground state.", "The magnetic order is undecided, since the lowest states are too close to rank with confidence. DFT often gives a metal weak moments that the real one lacks, so this one's may not be real."]}, "run_times": {"this_property": ["r²SCAN single point with electric field gradients, 2 runs (16 atoms, spin-polarised): 79 s (320 k-points) and 2.6 min (648 k-points) on 16 vCPUs (AMD EPYC).", "r²SCAN single point (16 atoms, 320 k-points, spin-polarised): 97 s on 16 vCPUs (AMD EPYC).", "Together these used 89 vCPU-minutes."]}}